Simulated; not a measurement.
{"formula": "LiSO3Br", "space_group": "C2/m", "property": "effective masses", "method": {"name": "r²SCAN+rVV10 without spin–orbit coupling or phonons, as the bare bands' conductivity masses, averaged over each edge's carriers at 300 K", "program": "The DFT code and BoltzTraP2 26.3.1", "known_error": "In our tests against HSE06 with spin–orbit coupling, r²SCAN's mean masses were 8% off for the electrons of 12 semiconductors and 13% off for the holes of nine, which were mostly too light."}, "notes": ["The layers lie in the ab plane.", "A carrier's mass is the harmonic mean over directions.", "The distance to the next band is the least at one k-point, among the states within 0.1 eV of the edge.", "Coordinates of k are in the reciprocal axes of the conventional cell.", "The remaining notes are on the crystal's structure and ground state.", "The gap in r²SCAN+rVV10 is typically 20 to 30% too narrow, by our tests."], "values": {"electron_mass_mₑ": 1.2, "electron_masses_by_direction_mₑ": {"normal to the ab plane": 0.58, "along b": 2.7, "along a": 3.1}, "electron_mass_within_layers_mₑ": 2.9, "electron_density_of_states_mass_mₑ": 1.6, "effective_density_of_conduction_states_at_300_K_per_cm3": 5e+19, "conduction_bottom_at": "Γ", "distance_to_the_next_conduction_band_eV": 0.39, "hole_mass_mₑ": 2.8, "hole_masses_by_direction_mₑ": {"along b": 1.1, "normal to the ab plane": 8.4, "along a": 32}, "hole_mass_within_layers_mₑ": 2.1, "hole_density_of_states_mass_mₑ": 5.1, "effective_density_of_valence_states_at_300_K_per_cm3": 2.9e+20, "valence_top_at": "zone-boundary point k = (0, 0, 0.5)", "distance_to_the_next_valence_band_eV": 0.18}, "structure": {"cell": {"a": 8.743, "b": 7.657, "c": 6.104, "beta": 93.07}, "sites": [["Li", "4g", 0, 0.1913, 0], ["S", "4i", 0.2931, 0, 0.2057], ["Br", "4i", 0.2751, 0, 0.5668], ["O", "4i", 0.1329, 0, 0.1203], ["O", "8j", 0.1279, 0.3405, 0.8425]], "relaxed_in": "r²SCAN+rVV10", "starting_structure": "a calculated one from the Open Quantum Materials Database"}, "ground_state": {"method": "r²SCAN+rVV10", "program": "dft", "energy_above_hull_meV_per_atom": 23, "magnetic_order": "none"}, "run_times": {"this_property": ["r²SCAN+rVV10 single point with band energies, 5 runs (12 atoms, 45 k-points): from 8 s (bands at 227 k-points) to 23 s (bands at 292 k-points) on 16 vCPUs (Intel Xeon), summing to 66 s.", "BoltzTraP2, band interpolation and Boltzmann transport (12 atoms, 6 bands, 568 irreducible k-points): 6 s on 4 vCPUs (AMD EPYC).", "Together these used 18 vCPU-minutes."]}}